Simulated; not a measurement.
{"formula": "Ti2CrCu", "space_group": "P4/mmm", "property": "magnetic ground state among collinear orders", "method": {"name": "r²SCAN", "program": "dft", "known_error": "On metals of V to Ni other than oxides and halides in our tests, it told rightly whether a magnet has a net moment or is an antiferromagnet in 82 of 96, made strong magnets' net moments 14% too large on average, and gave moments to 13 of 22 that have no magnetic order. Its competing phases and elements may have used any of our builds. Put on one zero, their energies agreed within 0.13 meV per atom in nine of ten, but about one magnetic run in fifty ended in another state."}, "notes": ["The moments are spins alone, and a site's is that within a sphere whose radius is about 0.4 of its atom's shortest bond.", "Moments that are too large can reverse the polarisation's sign, as they do in iron.", "r²SCAN puts the magnetic metals Cr, Fe and Co too low in energy beside many of their compounds, so one that has been made can seem unstable, most of all where that element is among its competing phases.", "In our tests r²SCAN made most magnetic metals' net moments too large, a few by over half. A weak moment can be several times too large, and even a large one may not be real."], "caution": "Some of these results are doubtful; see the notes after them.", "values": {"magnetic_order": "ferromagnetic", "kind_of_order_is_decided_in_this_method": true, "net_moment_μB_per_formula_unit": 0.89, "magnetisation_T": 0.18, "site_moments_μB": {"Ti": -0.49, "Cr": 2.09, "Cu": -0.04}, "spin_polarisation_at_fermi_level_percent": -24, "list_of_orders": [{"order": "parallel spins", "energy_meV_per_magnetic_atom": 0}, {"order": "spins opposed in none of the Cr–Cr pairs at 3.05 Å, none at 4.31 Å and half at 6.21 Å", "energy_meV_per_magnetic_atom": 8.2}, {"order": "spins opposed in none of the Cr–Cr pairs at 3.05 Å, none at 4.31 Å and all at 6.21 Å", "energy_meV_per_magnetic_atom": 23}, {"order": "spins opposed in half of the Cr–Cr pairs at 3.05 Å, half at 4.31 Å and none at 6.21 Å (1.6 μB on Cr)", "energy_meV_per_magnetic_atom": 145}, {"order": "spins opposed in all of the Cr–Cr pairs at 3.05 Å, none at 4.31 Å and none at 6.21 Å (0.8 μB on Cr)", "energy_meV_per_magnetic_atom": 214}]}, "structure": {"cell": {"a": 3.037, "c": 6.281}, "sites": [["Ti", "2g", 0, 0, 0.247], ["Cr", "1c", 0.5, 0.5, 0], ["Cu", "1d", 0.5, 0.5, 0.5]], "relaxed_in": "r²SCAN", "starting_structure": "a calculated one from the Alexandria database"}, "ground_state": {"method": "r²SCAN", "program": "dft", "energy_above_hull_meV_per_atom": 73}, "notes_on_the_results": {"notes": ["By their coarse meshes of k-points, the list's energies can be several meV off.", "The polarisation is averaged over about 0.1 eV, and is negative since it favours the minority spin.", "The opposed moments on Ti are too small to count in the order's name, and over 0.5 μB they would make it ferrimagnetic.", "This is the lowest state found from 14 collinear starts. The list's distances and energies, per Cr, are from rougher runs with fewer k-points, on the structure relaxed from parallel spins. An order that turns over less often, as with two layers up and two down, or unevenly, as with one spin in four, lies closer to parallel spins, at +8.2 meV per Cr in the rougher runs, but isn't counted as the best other state. The list leaves out further states, from +156 up."]}}